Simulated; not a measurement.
{"formula": "TlVO3", "space_group": "Pbcm", "property": "effective masses", "method": {"name": "r²SCAN without spin–orbit coupling or phonons, as the bare bands' conductivity masses, averaged over each edge's carriers at 300 K", "program": "The DFT code and BoltzTraP2 26.3.1"}, "notes": ["A carrier's mass is the harmonic mean over directions.", "The distance to the next band is the least at one k-point, among the states within 0.1 eV of the edge.", "Spin–orbit coupling on its heavy atoms can change the masses markedly.", "Coordinates of k are in the reciprocal axes of the conventional cell.", "The remaining notes are on the crystal's structure and ground state.", "In our tests on thirteen oxides of pentavalent V, the gap in r²SCAN was from 13% narrower than the measured one to 30% wider, and more often wider."], "caution": "Some of these results are doubtful; see the notes after them.", "values": {"electron_mass_mₑ": 6.2, "electron_masses_by_direction_mₑ": {"along b": 3.8, "along c": 5.5, "along a": 27}, "electron_density_of_states_mass_mₑ": 8.7, "effective_density_of_conduction_states_at_300_K_per_cm3": 6.4e+20, "conduction_bottom_at": "zone-boundary point k = (0.5, 0, 0)", "distance_to_the_next_conduction_band_eV": 0.0, "hole_mass_mₑ": 2.5, "hole_masses_by_direction_mₑ": {"along b": 1.3, "along a": 2.8, "along c": 18}, "hole_density_of_states_mass_mₑ": 6.4, "effective_density_of_valence_states_at_300_K_per_cm3": 4.1e+20, "valence_top_at": "near k = (0, 0.17, 0)", "distance_to_the_next_valence_band_eV": 0.0}, "structure": {"cell": {"a": 5.226, "b": 11.092, "c": 5.749}, "sites": [["Tl", "4d", 0.0662, 0.0968, 0.25], ["V", "4d", 0.4658, 0.8342, 0.25], ["O", "4c", 0.4255, 0.25, 0], ["O", "4d", 0.1507, 0.8445, 0.25], ["O", "4d", 0.4116, 0.4697, 0.25]], "relaxed_in": "r²SCAN", "starting_structure": "a calculated one from the Materials Project"}, "ground_state": {"method": "r²SCAN", "program": "dft", "energy_above_hull_meV_per_atom": 2, "magnetic_order": "none"}, "notes_on_the_results": {"notes": ["HSE06 puts the conduction bottom near k = (0.33, 0, 0), so the electrons' masses may differ from these.", "HSE06 puts the valence top near k = (0, 0, 0.33), so the holes' masses may differ from these."], "on_the_method": {"known_error": "We have no test on bands as narrow as its electrons', whose masses depend strongly on the functional, and whose real carriers often hop as small polarons, while in our tests the holes' masses of nine semiconductors were 13% off HSE06's."}}, "run_times": {"this_property": ["r²SCAN single point with band energies, 6 runs (20 atoms, 24 k-points): from 8 s (bands at 40 k-points) to 31 s (bands at 251 k-points) on 16 vCPUs (AMD EPYC), summing to 2.2 min.", "r²SCAN single point with band energies (20 atoms, 24 k-points, bands at 2 k-points): 11 s on 4 vCPUs (AMD EPYC).", "BoltzTraP2, band interpolation and Boltzmann transport (20 atoms, 9 bands, 708 irreducible k-points): 20 s on 4 vCPUs (AMD EPYC).", "Together these used 38 vCPU-minutes."]}}